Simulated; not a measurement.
{"formula": "Ca2VWO6", "space_group": "C2/m", "property": "band gap", "method": {"name": "HSE06, without phonons or spin–orbit coupling, but for the values that name the coupling", "program": "dft", "known_error": "In our tests on seven magnetic oxides of Ti or V, HSE06's gap was 0.9 to 2.2 eV wider than the measured one."}, "notes": ["Whether the gap is direct is judged in the zone of the magnetic cell, which is twice as large as the crystal's primitive cell and folds its bands.", "HSE06 can hold up moments and open a false gap in a compound that is really a metal, as many with one d electron or a mixed valence are.", "That is with the moments along c, and is only an estimate, since a magnet's band edges may be other states in the two methods.", "The remaining notes are on the crystal's structure and ground state.", "r²SCAN+U can choose the wrong magnetic order, or give one to a crystal that really has none."], "caution": "The crystal's structure or ground state is in some doubt; see the notes after the results.", "structure": {"cell": {"a": 9.476, "b": 5.506, "c": 5.51, "beta": 125.33}, "sites": [["Ca", "4i", 0.25, 0, 0.7329], ["V", "2a", 0, 0, 0], ["W", "2d", 0, 0.5, 0.5], ["O", "4i", 0.2608, 0, 0.1652], ["O", "8j", 0.052, 0.2559, 0.3116]], "relaxed_in": "r²SCAN+U (U = 1 eV on V and 3 eV on W)", "starting_structure": "a calculated one from the Materials Project"}, "values": {"band_gap_eV": 1.16, "gap_type": "indirect", "least_direct_gap_eV": 1.43, "band_gap_with_spin_orbit_eV": 1.11, "sizes_of_the_largest_moments_within_atomic_spheres_μB": {"V": 1.98}}, "ground_state": {"method": "r²SCAN+U", "program": "dft", "energy_above_hull_meV_per_atom": 21, "band_gap_eV": 0.88, "band_gap_with_spin_orbit_eV": 0.82, "magnetic_order": "antiferromagnetic"}, "notes_on_the_results": {"notes": ["The gap with spin–orbit coupling is HSE06's, less the 0.05 eV that the coupling takes from the gap in r²SCAN+U on this structure.", "The remaining notes are on the crystal's structure and ground state.", "Another structure of this formula, one from the Materials Project in space group P2_1/c, lies 19 meV per atom below the crystal.", "The lowest calculated mixture of competing phases rests on the fitted energy of W, with which that metal's compounds are usually off by 0.1 eV for each of its atoms, and seldom by over 0.3. Alloys and other metal-rich compounds of W are left out in r²SCAN+U, and one of them might lower the mixture."]}, "run_times": {"this_property": ["HSE06 single point with band energies (20 atoms, 32 k-points, bands at 3 k-points, spin-polarised): 66 s on 16 vCPUs (Intel Xeon).", "PBEsol+U single point (20 atoms, 12 k-points, spin-polarised): 12 s on 4 vCPUs (Intel Xeon).", "HSE06 single point (20 atoms, 32 k-points, spin-polarised): 56 s on 16 vCPUs (Intel Xeon).", "Together these used 33 vCPU-minutes."]}}